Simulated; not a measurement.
{"what": "Decomposition of CH3CHNC(CH3)NC(CH2)CH3 in the gas", "formula": "C7H12N2", "about": "The first step by which one uncharged molecule falls into two, in the gas, which competes with atomic layer deposition. Routes of several steps, chains of radicals, reactions between molecules and those on surfaces weren't searched, and any of them can be far faster. The molecule is a precursor, a co-reactant or a possible by-product of a cycle that deposits a conductor, and may never have been made. Formulas show which atoms are joined, and no multiple bonds.", "method": {"program": "The DFT code, in Gaussian basis sets, with all electrons and scalar relativity (X2C), but for the values that are marked as in plane waves.", "search": "The learned potential OrbMol-v2 searched each species' shapes, conformers and spins. It also ranked the breaking of every bond outside a ring, and the usual eliminations, in which an atom or group moves through a ring of up to six to another that then leaves. It sought the saddles of up to six with low products. DFT followed the loss of each ligand from a metal, and what the potential found likeliest of the rest. Retro-ene steps, those that break two bonds of a ring, and most within one alkyl group weren't searched.", "structures": "The lowest few forms of each low spin, and the saddles, were relaxed in PBE0-D3(BJ), which also gave the harmonic vibrations. That used x2c-TZVPPall on C and H, and the energies' basis on other atoms.", "energies": "Single points on those structures, each with a search for lower electronic states, in x2c-TZVPPall (quadruple zeta from K on) with added diffuse functions, and with no counterpoise correction. Open shells are unrestricted, and so is a singlet where that lowers it. Each species has the spin that is lowest in ωB97M-V, which is the main method, and a saddle has the molecule's. ωB97M(2) is a double hybrid, which can fail badly for a partly filled d shell.", "CCSD(T)": "On restricted Hartree–Fock orbitals, in x2c-TZVPPall, plus MP2's change on going to x2c-QZVPPall with added diffuse functions. Hf to Hg instead have cc-pwCVTZ-PP and cc-pwCVQZ-PP, with core potentials. The valence is correlated, with any shells just under it. It isn't extrapolated to a complete basis.", "plane_waves": "Four functionals that are used on metals' surfaces are shown for comparison, and enter no rate. They are PAW single points on the same structures and spins, with 10 Å or more between periodic images, and cutoffs centred on 510 or 570 eV. RPBE has no dispersion, and optB88-vdW is close kin to rev-vdW-DF2, so their agreement shows little.", "thermal_terms": "An ideal gas of rigid rotors with unscaled harmonic vibrations, in one conformer. The entropy of modes under about 100 cm⁻¹ is damped by Grimme's formula. All the methods share these terms, and the spin–orbit shift.", "charges_and_bond_orders": "Intrinsic charges come from the DFT code's own form of intrinsic atomic orbitals, and bond orders are Wiberg–Mayer indices in similar orbitals.", "rates": "A channel with a saddle has transition-state theory's rate, with no tunnelling. One without is a rough ceiling, as no path was calculated: the equilibrium constant, times the rate at which its products would rejoin at every collision of hard spheres 5 Å across. That ceiling and kT/h cap every channel. A barrier to rejoining, a change of spin or the need to line up can make the real rate lower by powers of ten. Each is then slowed to 100 Pa of N2 by Lindemann and Hinshelwood's formula, with strong collisions and harmonic states. They're forward rates alone, and an error of 10 kJ/mol changes one 8-fold at 300 °C. The shared entropies' error can be tenfold too, and isn't in the spread."}, "check_against_measurements": "On 36 measured main-group bond enthalpies (nearly all to H, halogens or alkyls, and none of them to Ga or In), ωB97M-V is off by a mean of 10 kJ/mol (3.1%), and passes the marks that were set beforehand. Those had too few cases like this molecule's fastest channel to check it. Against 5 measured rates of silanes' and aluminium alkyls' eliminations at high pressure, the rates were off by a mean factor of 18.1 in ωB97M-V, 19.8 in PBE0-D3(BJ) and 86.0 in r²SCAN-D4. As free-energy barriers, in ωB97M-V, 8 differences between them of over 0.2 eV (0.68 on average) were 29% off, and 100% had the right sign. So ωB97M-V missed our pass mark (tenfold, with differences under 50% off and 85% right in sign). No transition metal's rate was checked, nor the slowing at low pressure.", "searched": {"starts_of_the_molecule": 40, "channels_ranked_by_the_learned_potential": 16, "saddles_sought": 3, "saddles_that_it_found": 0}, "doubts": ["A molecule with a ring or a multiple bond often falls apart fastest by a shift of hydrogen, a retro-ene step or its ring's opening, which the total lacks.", "Some of these results are doubtful; see the notes after them."], "channels": [{"reaction": "CH3CHNC(CH3)NC(CH2)CH3 → CH3C(CH2)NCCH3 + CH3CHN", "how": "a covalent bond breaks", "products_less_the_molecule": {"enthalpy_at_298_K_kJ_per_mol": {"ωB97M-V": 330.1, "PBE0-D3(BJ)": 322.6, "r²SCAN-D4": 304.1, "ωB97M(2)": 332.8, "CCSD(T)": 324.8}, "agreement": "They agree on its sign, and span 29 kJ/mol, or 9% of ωB97M-V's.", "the_same_in_plane_waves": {"rev-vdW-DF2": 319.0, "r²SCAN+rVV10": 306.1, "optB88-vdW": 311.1, "RPBE": 273.1}, "PBE0-D3(BJ)_entropy_at_298_K_and_1_bar_J_per_mol_K": 195}, "ceiling_on_the_forward_rate_at_300_°C": {"log10_per_s_in_100_Pa_of_N2": {"ωB97M-V": -9.9, "PBE0-D3(BJ)": -9.2, "r²SCAN-D4": -7.5, "ωB97M(2)": -10.1, "CCSD(T)": -9.4}, "in_ωB97M-V": {"at_high_pressure": {"log10_per_s": -9.9, "Arrhenius_energy_kJ_per_mol": 330, "log10_of_the_prefactor_per_s": 20.2}, "log10_of_the_share_of_10_Pa_of_this_reactant_that_this_step_alone_would_split_at_equilibrium": -7.9}}}, {"reaction": "CH3CHNC(CH3)NC(CH2)CH3 → CH3CHNCNC(CH2)CH3 + CH3", "how": "a covalent bond breaks", "products_less_the_molecule": {"enthalpy_at_298_K_kJ_per_mol": {"ωB97M-V": 343.6, "PBE0-D3(BJ)": 316.9, "r²SCAN-D4": 285.5, "ωB97M(2)": 348.7, "CCSD(T)": 344.6}, "agreement": "They agree on its sign, and span 63 kJ/mol, or 18% of ωB97M-V's.", "the_same_in_plane_waves": {"rev-vdW-DF2": 310.1, "r²SCAN+rVV10": 288.3, "optB88-vdW": 303.5, "RPBE": 271.2}, "PBE0-D3(BJ)_entropy_at_298_K_and_1_bar_J_per_mol_K": 178}, "ceiling_on_the_forward_rate_at_300_°C": {"log10_per_s_in_100_Pa_of_N2": {"ωB97M-V": -12.0, "PBE0-D3(BJ)": -9.5, "r²SCAN-D4": -6.7, "ωB97M(2)": -12.4, "CCSD(T)": -12.1}, "in_ωB97M-V": {"at_high_pressure": {"log10_per_s": -12.0, "Arrhenius_energy_kJ_per_mol": 343, "log10_of_the_prefactor_per_s": 19.3}, "log10_of_the_share_of_10_Pa_of_this_reactant_that_this_step_alone_would_split_at_equilibrium": -9.0}}}, {"reaction": "CH3CHNC(CH3)NC(CH2)CH3 → CH3CHNC(CH3)NH + CH2CCH2", "how": "an elimination", "products_less_the_molecule": {"enthalpy_at_298_K_kJ_per_mol": {"ωB97M-V": 133.9, "PBE0-D3(BJ)": 149.2, "r²SCAN-D4": 139.9, "ωB97M(2)": 141.0, "CCSD(T)": 136.7}, "agreement": "They agree on its sign, and span 15 kJ/mol, or 12% of ωB97M-V's.", "the_same_in_plane_waves": {"rev-vdW-DF2": 135.2, "r²SCAN+rVV10": 142.9, "optB88-vdW": 132.8, "RPBE": 101.1}, "PBE0-D3(BJ)_entropy_at_298_K_and_1_bar_J_per_mol_K": 166}, "saddle": "In 48 tries the learned potential found no saddle that joins these, which doesn't show that there is none. It has no rate."}], "these_channels_together": {"conditions": "10 Pa of the vapour in 100 Pa of N2. In ωB97M-V at 300 °C the fastest is CH3CHNC(CH3)NC(CH2)CH3 → CH3C(CH2)NCCH3 + CH3CHN, which has only a ceiling. It's for single molecules, with no oligomer counted.", "fastest_of_them_at_300_°C": {"ωB97M-V": "CH3CHNC(CH3)NC(CH2)CH3 → CH3C(CH2)NCCH3 + CH3CHN", "PBE0-D3(BJ)": "CH3CHNC(CH3)NC(CH2)CH3 → CH3C(CH2)NCCH3 + CH3CHN", "r²SCAN-D4": "CH3CHNC(CH3)NC(CH2)CH3 → CH3CHNCNC(CH2)CH3 + CH3", "ωB97M(2)": "CH3CHNC(CH3)NC(CH2)CH3 → CH3C(CH2)NCCH3 + CH3CHN", "CCSD(T)": "CH3CHNC(CH3)NC(CH2)CH3 → CH3C(CH2)NCCH3 + CH3CHN"}, "log10_of_the_ceiling_on_the_forward_rate_per_s": {"100 °C": {"ωB97M-V": -26.0, "PBE0-D3(BJ)": -24.7, "r²SCAN-D4": -20.6, "ωB97M(2)": -26.4, "CCSD(T)": -25.3}, "200 °C": {"ωB97M-V": -16.3, "PBE0-D3(BJ)": -15.2, "r²SCAN-D4": -12.1, "ωB97M(2)": -16.6, "CCSD(T)": -15.7}, "300 °C": {"ωB97M-V": -9.9, "PBE0-D3(BJ)": -9.0, "r²SCAN-D4": -6.6, "ωB97M(2)": -10.1, "CCSD(T)": -9.4}, "400 °C": {"ωB97M-V": -5.4, "PBE0-D3(BJ)": -4.7, "r²SCAN-D4": -2.7, "ωB97M(2)": -5.6, "CCSD(T)": -5.0}}, "spread_across_methods_in_powers_of_ten": {"100 °C": 5.8, "200 °C": 4.4, "300 °C": 3.5, "400 °C": 2.9}, "°C_at_which_the_ceiling_on_the_forward_rate_reaches_0.01_per_s": {"ωB97M-V": 505, "PBE0-D3(BJ)": 480, "r²SCAN-D4": 425, "ωB97M(2)": 510, "CCSD(T)": 490}, "°C_at_which_CH3CHNC(CH3)NC(CH2)CH3 → CH3C(CH2)NCCH3 + CH3CHN_alone_would_split_1%_of_10_Pa_of_its_reactant_at_equilibrium": {"ωB97M-V": 665, "PBE0-D3(BJ)": 640, "r²SCAN-D4": 590, "ωB97M(2)": 670, "CCSD(T)": 650}}, "species": [{"species": "CH3CHNC(CH3)NC(CH2)CH3", "spin_in_ωB97M-V": "singlet", "in_PBE0-D3(BJ)": {"bond_lengths_Å": {"C–H": [1.08, 1.09, 1.1], "C–C": [1.33, 1.48, 1.5], "C–N": [1.26, 1.27, 1.39, 1.4]}, "dipole_moment_D": 1.24, "highest_filled_level_eV": -6.37, "orbital_gap_eV": 5.4, "zero_point_energy_kJ_per_mol": 469.9, "entropy_at_298_K_J_per_mol_K": 425, "atoms_Å": "C 0.000 0.000 0.000; H -0.276 0.733 0.748; H 0.617 0.325 -0.827; C -0.362 -1.278 0.119; C 0.028 -2.336 -0.863; H 0.591 -3.125 -0.360; H 0.630 -1.924 -1.671; H -0.863 -2.805 -1.290; N -1.046 -1.774 1.229; C -2.258 -1.490 1.477; C -3.184 -0.658 0.650; H -3.497 0.223 1.215; H -4.086 -1.234 0.439; H -2.712 -0.332 -0.274; N -2.879 -2.052 2.601; C -2.259 -2.014 3.703; H -1.285 -1.513 3.770; C -2.792 -2.641 4.935; H -2.896 -1.896 5.728; H -2.083 -3.389 5.304; H -3.754 -3.114 4.746"}}, {"species": "CH3C(CH2)NCCH3", "spin_in_ωB97M-V": "doublet", "in_PBE0-D3(BJ)": {"bond_lengths_Å": {"C–H": [1.08, 1.09], "C–C": [1.33, 1.47, 1.49], "C–N": [1.23, 1.4]}, "atoms_Å": "C 0.000 0.000 0.000; H 0.668 -0.379 -0.761; H -0.848 0.598 -0.305; C 0.214 -0.261 1.288; C 1.357 -1.074 1.799; H 1.985 -1.421 0.980; H 0.990 -1.938 2.358; H 1.964 -0.485 2.490; N -0.692 0.261 2.224; C -0.646 0.118 3.449; C -1.550 0.626 4.497; H -1.958 -0.209 5.070; H -0.991 1.247 5.200; H -2.370 1.210 4.068"}}, {"species": "CH3CHN", "spin_in_ωB97M-V": "doublet", "in_PBE0-D3(BJ)": {"bond_lengths_Å": {"C–H": [1.09, 1.1], "C–C": [1.5], "C–N": [1.24]}, "atoms_Å": "C 0.000 0.000 0.000; H 1.041 0.235 0.211; H -0.497 -0.307 0.922; H -0.049 -0.838 -0.698; C -0.705 1.189 -0.585; H -1.769 1.067 -0.838; N -0.176 2.291 -0.800"}}, {"species": "CH3CHNCNC(CH2)CH3", "spin_in_ωB97M-V": "doublet", "in_PBE0-D3(BJ)": {"bond_lengths_Å": {"C–H": [1.08, 1.09, 1.1], "C–C": [1.33, 1.48, 1.49], "C–N": [1.22, 1.23, 1.35, 1.4]}, "atoms_Å": "C 0.000 0.000 0.000; H 0.126 -0.051 -1.073; H -0.955 0.313 0.397; C 1.002 -0.313 0.818; C 0.913 -0.267 2.308; H 1.663 0.417 2.716; H 1.111 -1.254 2.735; H -0.073 0.062 2.632; N 2.227 -0.711 0.271; C 3.249 -1.050 0.843; N 4.379 -1.281 1.257; C 5.013 -2.412 1.626; H 6.023 -2.290 1.987; C 4.355 -3.737 1.555; H 4.042 -3.975 0.531; H 5.024 -4.526 1.898; H 3.449 -3.765 2.173"}}, {"species": "CH3", "spin_in_ωB97M-V": "doublet", "in_PBE0-D3(BJ)": {"bond_lengths_Å": {"C–H": [1.08]}, "atoms_Å": "C 0.000 0.000 0.000; H 0.208 0.568 0.894; H -0.318 -1.029 0.076; H 0.110 0.460 -0.970"}}, {"species": "CH2CCH2", "spin_in_ωB97M-V": "singlet", "in_PBE0-D3(BJ)": {"bond_lengths_Å": {"C–H": [1.08], "C–C": [1.3]}, "atoms_Å": "C 0.000 0.000 0.000; H -0.101 0.753 0.773; H -0.840 -0.154 -0.668; C 1.090 -0.696 -0.121; C 2.181 -1.391 -0.241; H 2.994 -1.053 -0.872; H 2.307 -2.331 0.285"}}, {"species": "CH3CHNC(CH3)NH", "spin_in_ωB97M-V": "singlet", "in_PBE0-D3(BJ)": {"bond_lengths_Å": {"C–H": [1.09, 1.1], "C–C": [1.48, 1.5], "C–N": [1.26, 1.27, 1.4], "N–H": [1.02]}, "atoms_Å": "C 0.000 0.000 0.000; H 0.276 0.873 0.587; H 0.501 0.035 -0.971; H -1.075 0.021 -0.204; C 0.347 -1.251 0.716; H 0.105 -2.200 0.223; N 0.890 -1.249 1.858; C 1.111 -2.483 2.485; C 2.474 -2.591 3.096; H 3.240 -2.451 2.330; H 2.611 -1.793 3.828; H 2.619 -3.556 3.578; N 0.179 -3.344 2.539; H 0.482 -4.160 3.064"}}], "relaxed_again_in_plane_waves": {"method": "From the same search, relaxed in rev-vdW-DF2 with the spin held, and with vibrations by finite differences. Its entropy is harmonic, at 1 bar, with softer modes raised to 50 cm⁻¹.", "species": [{"species": "CH3CHNC(CH3)NC(CH2)CH3", "in_rev-vdW-DF2": {"spin": "singlet", "entropy_at_298_K_J_per_mol_K": 432, "wavenumbers_cm⁻¹_(imaginary_as_negative)": "44 80 109 128 157 172 190 205 211 312 404 466 478 518 591 638 702 792 812 841 854 914 964 987 1022 1028 1034 1044 1120 1225 1256 1340 1348 1352 1368 1382 1421 1422 1422 1423 1424 1439 1619 1624 1682 2930 2935 2942 2949 2988 2991 3004 3036 3050 3059 3061 3147"}}]}, "notes_on_the_results": {"doubts": ["The total lacks CH3CHNC(CH3)NC(CH2)CH3 → CH3CHNC(CH3)NH + CH2CCH2, which has no rate but may be faster."]}, "run_times": ["search over shapes, conformers and spins, with the learned potential OrbMol-v2, 7 runs (4 to 21 atoms): 16 to 83 s each on 4 vCPUs (AMD EPYC).", "rev-vdW-DF2 relaxations and vibrations in plane waves, in the DFT code (21 atoms): 2,912 s on 8 vCPUs (AMD EPYC).", "single points in four functionals in plane waves, in the DFT code, 7 runs (4 to 21 atoms): 67 to 267 s each on 8 vCPUs (AMD EPYC).", "PBE0-D3(BJ) relaxations and vibrations, in the DFT code, 2 runs (17 to 21 atoms): 155 to 177 s each on 8 vCPUs (AMD EPYC).", "single points in four functionals, with PBE0's charges and bond orders, in the DFT code, 2 runs (17 to 21 atoms): 72 to 90 s each on 8 vCPUs (AMD EPYC).", "survey of the ways to fall apart, with the learned potential OrbMol-v2 (21 atoms): 90 s on 4 vCPUs (AMD EPYC).", "CCSD(T) in a triple-zeta basis, and MP2 in a quadruple-zeta one, in the DFT code, 4 runs (14 to 21 atoms): 53 to 1,528 s each on 16 vCPUs (AMD EPYC).", "single points in four functionals in plane waves, in the DFT code, in which at least one calculation stopped for want of memory (21 atoms): 111 s on 8 vCPUs (AMD EPYC).", "single points in four functionals in plane waves, in the DFT code (21 atoms): 189 s on 16 vCPUs (AMD EPYC).", "PBE0-D3(BJ) relaxations and vibrations, in the DFT code, 5 runs (4 to 14 atoms): 8 to 139 s each on 4 vCPUs (AMD EPYC).", "single points in four functionals, with PBE0's charges and bond orders, in the DFT code, 5 runs (4 to 14 atoms): 8 to 99 s each on 4 vCPUs (AMD EPYC).", "CCSD(T) in a triple-zeta basis, and MP2 in a quadruple-zeta one, in the DFT code, 3 runs (4 to 7 atoms): 4 to 23 s each on 4 vCPUs (AMD EPYC).", "search for a saddle point, with the learned potential OrbMol-v2, 3 runs (21 atoms): 924 to 1,094 s each on 4 vCPUs (AMD EPYC)."]}